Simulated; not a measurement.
{"formula": "KBaCrO4", "space_group": "Pnma", "property": "effective masses", "method": {"name": "r²SCAN+U without spin–orbit coupling or phonons, as the bare bands' conductivity masses, averaged over each edge's carriers at 300 K", "program": "The DFT code and BoltzTraP2 26.3.1"}, "notes": ["A carrier's mass is the harmonic mean over directions.", "The distance to the next band is the least at one k-point, among the states within 0.1 eV of the edge.", "A density-of-states mass is that of one band with both spins which would hold as many carriers.", "The moments are held in their order, which a real crystal may have lost at 300 K. Another order, even of nearly the same energy, can halve or double a heavy mass.", "These masses can depend strongly on the U, and with the same U two codes differed by a quarter in one of our tests. Real carriers in such a crystal may hop as small polarons, which are left out.", "The remaining notes are on the crystal's structure and ground state.", "r²SCAN+U can choose the wrong magnetic order, or give one to a crystal that really has none."], "caution": "Some of these results are doubtful; see the notes after them.", "values": {"electron_mass_mₑ": 5.2, "electron_masses_by_direction_mₑ": {"along b": 2.9, "along a": 6.2, "along c": 13}, "electron_density_of_states_mass_mₑ": 3.9, "effective_density_of_conduction_states_at_300_K_per_cm3": 1.9e+20, "conduction_bottom_at": "Γ", "distance_to_the_next_conduction_band_of_its_spin_eV": 0.0, "distance_to_the_conduction_bottom_of_the_other_spin_eV": 0.85, "hole_mass_mₑ": 3.7, "hole_masses_by_direction_mₑ": {"along b": 2.4, "along c": 4.1, "along a": 6.5}, "hole_density_of_states_mass_mₑ": 2.3, "effective_density_of_valence_states_at_300_K_per_cm3": 9e+19, "valence_top_at": "Γ", "distance_to_the_next_valence_band_of_its_spin_eV": 0.0, "distance_to_the_valence_top_of_the_other_spin_eV": 2.52}, "structure": {"cell": {"a": 7.755, "b": 5.822, "c": 10.368}, "sites": [["K", "4c", 0.1597, 0.25, 0.0807], ["Ba", "4c", 0.4894, 0.25, 0.8066], ["Cr", "4c", 0.2321, 0.25, 0.4189], ["O", "4c", 0.0138, 0.25, 0.4238], ["O", "4c", 0.3011, 0.25, 0.5751], ["O", "8d", 0.1946, 0.5134, 0.8407]], "relaxed_in": "r²SCAN+U (U = 1 eV on Cr)", "starting_structure": "a guess, made by putting other elements into another crystal's structure, and relaxing or resizing it with learned potentials"}, "ground_state": {"method": "r²SCAN+U", "program": "dft", "energy_above_hull_meV_per_atom": 0, "magnetic_order": "ferromagnetic", "kind_of_order_is_decided_in_this_method": false}, "notes_on_the_results": {"notes": ["The gap of these bands, 0.38 eV, is well under HSE06's, 2.13, but HSE06 can overstate the gaps of such compounds, so either may be the nearer.", "The real crystal may be a metal, without these band edges.", "The remaining notes are on the crystal's structure and ground state.", "The magnetic order is undecided, since the lowest states are too close to rank with confidence.", "The gap depends on the order: in r²SCAN+U and on the same k-points, another state, with opposed spins and no net moment, has a gap that is 0.30 eV wider.", "In our tests on oxides of tetravalent or pentavalent Cr, so narrow a gap in r²SCAN with a U was typically a quarter of HSE06's. So it may be several times too narrow, though the only one that we could set against measurement was too wide."], "on_the_method": {"known_error": "We have no test on magnets or on bands as narrow as its electrons' and holes', whose masses depend strongly on the functional and the U, and whose real carriers often hop as small polarons."}}, "run_times": {"this_property": ["r²SCAN+U single point with band energies, 5 runs (28 atoms, 96 k-points, spin-polarised): from 49 s (bands at 30 k-points) to 2.6 min (bands at 320 k-points) on 16 vCPUs (Intel Xeon), summing to 8.1 min.", "BoltzTraP2, band interpolation and Boltzmann transport (28 atoms, 8 bands, 189 irreducible k-points): 3 s on 4 vCPUs (AMD EPYC).", "Together these used 2.2 vCPU-hours."]}}